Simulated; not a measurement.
{"formula": "ZnBeTe2", "space_group": "P-4m2", "property": "phonon spectrum", "method": {"name": "harmonic phonons by finite displacements in r²SCAN+rVV10", "program": "The DFT code for the forces and phonopy 4.13 for the interpolation, with our own scripts for the force constants and sums", "known_error": "In our tests of r²SCAN on insulators without moments, the highest optical frequency at Γ, without any longitudinal shift, was typically 1.3% from the measured one (91 crystals) and the entropy at 298 K 1.2% (62), with nine in ten within about 6 and 4%, but one soft polar mode was 30% too low."}, "notes": ["The force constants are from frozen waves at 10 distinct wavevectors, on a superlattice that is at least 16 Å across.", "The LO–TO splitting is from Born charges and ε∞ found by perturbation theory with r²SCAN.", "The optical frequencies at Γ are without the shift of the longitudinal modes.", "The sums over the modes are given whether or not the crystal survives to each temperature, and leave out anharmonicity and thermal expansion.", "An instability between the calculated wavevectors could be missed, as could a weak one to a uniform strain.", "The Debye temperature is that of a Debye spectrum with the same mean frequency, and can lie far from the usual one, which rests on the sound waves.", "The dispersion's lines are in the reciprocal axes of the conventional cell, and run from Γ up to the wave that doubles the primitive cell. A point with * is interpolated, which is least sure for the lowest branches, and can make a real mode imaginary. At ζ = 0 the longitudinal modes have their shift for that direction.", "The values leave out spin–orbit coupling.", "The remaining notes are on the crystal's structure and ground state.", "The gap in r²SCAN+rVV10 is typically 20 to 30% too narrow, by our tests.", "With spin–orbit coupling a gap in r²SCAN+rVV10 is usually too narrow, so it needn't be nearer the real one than the gap without."], "structure": {"cell": {"a": 4.132, "c": 5.899}, "sites": [["Zn", "1a", 0, 0, 0], ["Be", "1c", 0.5, 0.5, 0.5], ["Te", "2g", 0, 0.5, 0.2703]], "relaxed_in": "r²SCAN+rVV10", "starting_structure": "a calculated one, made by putting other elements into a structure from the Materials Project or the Crystallography Open Database and relaxing it with the learned potential PET-OMat"}, "values": {"has_imaginary_modes": false, "highest_frequency_cm-1": 484, "optical_frequencies_at_gamma_cm-1": [76, 76, 154, 187, 187, 196, 406, 406, 469], "highest_longitudinal_frequency_at_gamma_cm-1": 484, "frequencies_at_zone_boundary_cm-1": {"R": [50, 54, 56, 60, 143, 154, 188, 190, 199, 416, 428, 456], "Z": [53, 53, 71, 71, 99, 110, 185, 185, 216, 400, 400, 484], "X": [58, 69, 90, 90, 126, 128, 184, 185, 208, 409, 425, 429], "M": [63, 74, 74, 92, 145, 161, 188, 188, 199, 368, 454, 454], "A": [82, 94, 94, 113, 131, 142, 182, 182, 208, 368, 431, 431]}, "dispersion_cm-1": {"(ζ, 0, 0)": {"ζ = 0": [0, 0, 0, 76, 77, 154, 187, 195, 197, 406, 434, 469], "ζ = 1/8*": [19, 27, 43, 76, 87, 150, 187, 193, 199, 407, 434, 460], "ζ = 1/4*": [36, 54, 76, 77, 104, 142, 186, 188, 202, 408, 431, 444], "ζ = 3/8*": [51, 73, 76, 93, 116, 135, 185, 186, 206, 409, 426, 433], "ζ = 1/2": [58, 69, 90, 90, 126, 128, 184, 185, 208, 409, 425, 429]}, "(ζ, ζ, 0)": {"ζ = 0": [0, 0, 0, 76, 77, 154, 187, 195, 197, 406, 434, 469], "ζ = 1/8*": [35, 35, 56, 86, 86, 146, 184, 196, 197, 405, 438, 450], "ζ = 1/4": [59, 62, 92, 99, 108, 138, 181, 196, 198, 398, 422, 444], "ζ = 3/8*": [66, 73, 83, 95, 136, 149, 185, 194, 198, 374, 440, 450], "ζ = 1/2": [63, 74, 74, 92, 145, 161, 188, 188, 199, 368, 454, 454]}, "(0, 0, ζ)": {"ζ = 0": [0, 0, 0, 76, 76, 154, 187, 187, 213, 406, 406, 484], "ζ = 1/8*": [17, 17, 29, 76, 76, 150, 187, 187, 213, 405, 405, 484], "ζ = 1/4*": [34, 34, 57, 76, 76, 140, 186, 186, 214, 403, 403, 484], "ζ = 3/8*": [47, 47, 73, 73, 82, 125, 185, 185, 216, 401, 401, 484], "ζ = 1/2": [53, 53, 71, 71, 99, 110, 185, 185, 216, 400, 400, 484]}}, "density_of_states": {"bin_width_cm-1": 25, "percent_of_modes": [0, 3, 15, 15, 5, 11, 0, 19, 6, 0, 0, 0, 0, 0, 1, 2, 9, 11, 2, 0]}, "mean_frequency_cm-1": 199, "mean_frequency_by_element_cm-1": {"Zn": 149, "Be": 411, "Te": 119}, "debye_temperature_of_the_mean_frequency_K": 383, "widest_gap_cm-1": 152, "branch_groups": [{"branches": 6, "range_cm-1": [0, 161], "kinetic_energy_percent": {"Te": 79, "Zn": 19}}, {"branches": 3, "range_cm-1": [181, 216], "kinetic_energy_percent": {"Zn": 62, "Te": 38}}, {"branches": 3, "range_cm-1": [368, 484], "kinetic_energy_percent": {"Be": 96}}], "zero_point_energy_meV_per_atom": 37.1, "vibrational_free_energy_meV_per_atom": {"50 K": 36, "100 K": 32, "200 K": 12, "298 K": -18, "600 K": -151, "1000 K": -385}, "vibrational_entropy_J_per_K_mol_atoms": {"50 K": 4.7, "100 K": 12.6, "200 K": 24.8, "298 K": 33.4, "600 K": 49.9, "1000 K": 62.4}, "isochoric_heat_capacity_J_per_K_mol_atoms": {"50 K": 8.1, "100 K": 14.7, "200 K": 20.4, "298 K": 22.5, "600 K": 24.3, "1000 K": 24.7}, "isochoric_specific_heat_at_298_K_J_per_g_K": 0.273, "mean_on_site_force_constant_N_per_m": {"Zn": 100, "Be": 92, "Te": 136}, "rms_displacement_along_one_axis_at_298_K_Å": {"Zn": 0.11, "Be": 0.11, "Te": 0.093}, "rms_displacement_along_one_axis_at_0_K_Å": {"Zn": 0.047, "Be": 0.072, "Te": 0.038}, "rms_displacement_by_axis_at_298_K_Å": {"Zn": {"c": 0.107, "perpendicular to c": 0.111}, "Be": {"c": 0.11, "perpendicular to c": 0.109}, "Te": {"c": 0.093, "perpendicular to c": 0.093}}}, "ground_state": {"method": "r²SCAN+rVV10", "program": "dft", "energy_above_hull_meV_per_atom": 18, "magnetic_order": "none"}, "notes_on_the_results": {"notes": ["The zone's boundary is listed only where a wave doubles the cell. The softest mode there has 60% of its kinetic energy on Te and 40% on Zn, and moves the atoms mostly perpendicular to c. Zn moves furthest."]}, "run_times": {"this_property": ["r²SCAN+rVV10 single point, 23 runs: from 13 s (4 atoms, 256 k-points) to 29 s (8 atoms, 128 k-points) on 4 vCPUs (AMD EPYC), summing to 8.7 min.", "r²SCAN+rVV10 single point, 21 runs (16 atoms, 64 k-points): 12 to 18 s each on 16 vCPUs (AMD EPYC), summing to 5.0 min.", "r²SCAN DFPT permittivity and Born charges with their ground state (4 atoms, 150 k-points, further k-points of its own for the field's response): 14 s on 4 vCPUs (AMD EPYC 9R45).", "phonopy, phonon spectrum and thermal properties from given force constants (4 atoms): 2 s on 4 vCPUs (Intel Xeon).", "phonopy, phonon density of states from given force constants (4 atoms): 2 s on 4 vCPUs (Intel Xeon).", "phonopy, phonon dispersion from given force constants (4 atoms): 2 s on 4 vCPUs (Intel Xeon).", "Together these used 1.9 vCPU-hours."]}}